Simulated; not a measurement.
{"formula": "Y3Pd4", "space_group": "R-3", "property": "electron–phonon coupling and superconductivity", "method": {"name": "Harmonic phonons and their coupling to the electrons by linear response in r²SCAN, without spin–orbit coupling, and then the isotropic Eliashberg equations, with an assumed μ* of 0.13, the conventional value (arXiv:cond-mat/9604124), which we take at the phonons' root mean square energy", "program": "dft", "known_error": "In our tests on 39 superconductors it gave 0.3 to 5.5 times the measured transition temperature, and typically 1.3 times, on 20 its λ was typically 1.5 times the value inferred from experiment, and a few metals that hardly superconduct, or don't, got transitions of up to 12 K."}, "notes": ["The mesh of phonons stands for a supercell 12 Å wide. The electrons' smearing of 0.4 eV, with which the phonons were calculated, can hide a weak charge-density wave. For the sums over the Fermi surface, the phonons and their coupling were interpolated onto a much denser mesh.", "A transition temperature of zero means that none was found down to 0.1 K."], "caution": "Some of these results are doubtful; see the notes after them.", "structure": {"cell": {"a": 13.205, "c": 5.725}, "sites": [["Y", "18f", 0.0406, 0.21, 0.2368], ["Pd", "3a", 0, 0, 0], ["Pd", "3b", 0, 0, 0.5], ["Pd", "18f", 0.0523, 0.2707, 0.7216]], "relaxed_in": "r²SCAN", "starting_structure": "a calculated one from the Materials Project"}, "values": {"electron_phonon_coupling_lambda": 0.23, "lambda_by_the_element_that_moves": {"Y": 0.08, "Pd": 0.15}, "three_lowest_branches_share_of_lambda_percent": 25, "most_strongly_coupled_share_of_the_zone_that_gives_half_of_lambda_percent": 46, "superconducting_temperature_K": 0.0, "superconducting_temperature_at_other_mu_star_K": {"0.10": 0, "0.16": 0}, "superconducting_temperature_anisotropic_K": 0.0, "sommerfeld_coefficient_with_phonon_enhancement_mJ_per_K2_per_mol_of_formula_units": 7.5, "states_of_both_spins_at_fermi_level_per_eV_per_atom": 0.37, "plasma_energy_eV": 2.9, "root_mean_square_fermi_speed_1e6_m_per_s": 0.43, "coupling_weighted_logarithmic_mean_phonon_energy_meV": 9.0, "coupling_weighted_root_mean_square_phonon_energy_meV": 12, "lambda_times_mean_square_phonon_energy_meV2": 32, "phonon_energy_below_which_half_of_lambda_lies_meV": 9.4, "highest_phonon_energy_meV": 22}, "ground_state": {"method": "r²SCAN", "program": "dft", "energy_above_hull_meV_per_atom": 0, "magnetic_order": "none"}, "notes_on_the_results": {"notes": ["With an eighth of the points on the mesh for the Fermi surface, λ comes out within 1%. The full mesh's density of states is within 3% of the converged one. The phonons' own mesh wasn't refined. The phonons were calculated directly at none of the wavevectors that would double the primitive cell, so an instability there could be missed."]}, "run_times": {"this_property": ["r²SCAN single point (14 atoms, 36 k-points): 21 s on 4 vCPUs (Intel Xeon).", "r²SCAN single point (14 atoms, 320 k-points): 11 s on 16 vCPUs (Intel Xeon).", "r²SCAN relaxation (14 atoms, 135 k-points, 2 steps): 13 s on 16 vCPUs (Intel Xeon).", "r²SCAN DFPT electron–phonon coupling with its ground state, Boltzmann resistivity and Eliashberg equations (14 atoms, 135 k-points, 5-point q-mesh, 2,560-point fine k- and q-mesh): 2.4 h on 60 vCPUs (Intel Xeon).", "Together these used 147 vCPU-hours."]}}